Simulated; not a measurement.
{"material": "ZrC on F-terminated diamond(111)", "family": "contacts to diamond", "design": {"semiconductor": "diamond", "face": "(111)", "contact": "ZrC", "termination": "F"}, "name": "ZrC on F-terminated diamond(111)", "semiconductor": "diamond", "semiconductor_face": "(111)", "contact": "ZrC", "contact_structure": "rock salt", "contact_space_group": "Fm-3m", "spin": "none, so any magnetic order is left out", "terminating_element": "F", "segregated_element": null, "method": "Periodic cells of alternating semiconductor and contact, each with two interfaces and its own orientation of the contact, which takes the strain. The learned potential PET-MAD chose each cell's endings and arrangement. Our DFT code then relaxed all but the semiconductor's middle in r²SCAN (PAW, 480 eV). A barrier joins r²SCAN's Fermi level to the bulk's HSE06 band edges through the electrostatic potential in that middle, with spin–orbit coupling in the valence edge. It and the interface energy are means of the cell's two interfaces. The interface energy is against the bulk semiconductor and the strained contact, whose strain energy is the learned potential's, at the chemical potentials given, which are in the middle of any range that is left free, and against the pure element for any added atoms. That with no reservoir has each cell at the potentials that favour it least, of those that the two crystals allow. A relaxation has settled once its forces are under 0.12 eV/Å and the next step promises under 0.03 eV, or once they are under 0.35 eV/Å and two steps have gained under 0.03 eV.", "check_against_measurements": {"summary": "This method failed its comparison with measurements on such contacts. Against published hole barriers of 38 contacts on bare or terminated diamond, it was 0.62 eV off (root mean square), and 0.31 eV too high on average. The difference between two contacts or terminations was 0.66 eV off, which ties with the 0.67 eV of predicting none. Compounds and interface energies are unchecked. That comparison came before terminated faces were made to keep their order, and a rerun of most of those cases was no better. The calculated gap is 5.30 eV, against a measured 5.47 (as quoted by Baumann and Nemanich, Journal of Applied Physics 83, 2072, 1998). So these values are this method's, and aren't known to be a real contact's.", "properties": {}}, "notes": ["the interface energy includes the added atoms' binding, against their own gas or crystal, so it can be negative", "every interface is clean and at 0 K; the search lets the outer 3 to 4 Å of each crystal mix, which for a reactive metal can take up most or all of the contact, as that may be only 11 Å thick", "the search is short and can miss the lowest arrangement, and the barriers have no image lowering or band bending", "the k-mesh is shifted to leave out the zone's centre, so states at a band's very edge aren't sampled; a negative barrier means that the Fermi level lies in the band, and its size is rough", "VASP supplied the band edges' small steps from the k-mesh to the true extrema, and the spin–orbit shift", "each face has one terminating atom for each of its outer atoms, and the search favoured arrangements that keep that layer on it under the contact"], "electron_barrier_eV": 1.87, "hole_barrier_eV": 3.42, "hse06_band_gap_eV": 5.3, "interface_energy_J_per_m2": -4.31, "interface_energy_with_no_reservoir_J_per_m2": -4.31, "values_are": "means over the cells", "cells_without_a_result": 0, "barrier_standard_error_eV": 0.45, "barrier_standard_error_is": "from these cells' scatter", "chemical_potentials_against_the_elements_eV": {"C": 0.0, "Zr": -2.13}, "cells": [{"contact_face": "(111)", "contact_strains_percent": [-0.0, -0.0], "area_angstrom2": 38.4, "formula": "C146F14Zr24", "electron_barrier_eV": 2.32, "hole_barrier_eV": 2.97, "interface_energy_J_per_m2": -4.52, "rough_electron_barriers_at_the_semiconductors_upper_and_lower_faces_from_the_field_in_its_middle_eV": [3.07, 1.58], "k_mesh": [6, 6, 1], "largest_force_eV_per_angstrom": 0.281, "relaxation_settled": true, "thickest_mixed_layer_angstrom": 0.0, "contact_atoms": 44, "contact_atoms_over_3.6_angstrom_from_the_semiconductors": 44, "structure_from_the_learned_potential": {"lattice_angstrom": [[-1.259, 6.541, 0.0], [-5.035, -4.361, 0.0], [-1.506, -4.515, 37.589]], "species": ["Zr", "Zr", "Zr", "Zr", "C", "C", "C", "C", "Zr", "Zr", "Zr", "Zr", "F", "F", "F", "F", "F", "F", "F", "C", "C", "C", "C", "C", "C", "C", "C", "C", "C", "C", "C", "C", "C", "C", "C", "C", "C", "C", "C", "C", "C", "C", "C", "C", "C", "C", "C", "C", "C", "C", "C", "C", "C", "C", "C", "C", "C", "C", "C", "C", "C", "C", "C", "C", "C", "C", "C", "C", "C", "C", "C", "C", "C", "C", "C", "C", "C", "C", "C", "C", "C", "C", "C", "C", "C", "C", "C", "C", "C", "C", "C", "C", "C", "C", "C", "C", "C", "C", "C", "C", "C", "C", "C", "C", "C", "C", "C", "C", "C", "C", "C", "C", "C", "C", "C", "C", "C", "C", "C", "C", "C", "C", "C", "C", "C", "C", "C", "C", "C", "C", "C", "C", "C", "C", "C", "C", "C", "C", "C", "C", "C", "C", "C", "C", "C", "F", "F", "F", "F", "F", "F", "F", "Zr", "Zr", "Zr", "Zr", "C", "C", "C", "C", "Zr", "Zr", "Zr", "Zr", "C", "C", "C", "C", "Zr", "Zr", "Zr", "Zr", "C", "C", "C", "C", "Zr", "Zr", "Zr", "Zr", "C", "C", "C", "C"], "cartesian_positions_angstrom": [[-1.256, 5.089, -14.748], [-3.144, -0.363, -14.742], [-3.774, 2.909, -14.742], [-0.626, 1.819, -14.741], [-2.514, 1.45, -13.253], [-3.152, 4.715, -13.247], [-5.665, 2.552, -13.248], [-5.022, -0.732, -13.248], [-4.403, 1.09, -12.137], [-1.259, -0.001, -12.133], [-1.887, 3.267, -12.136], [-3.775, -2.183, -12.103], [-2.52, -1.447, -9.872], [-1.254, 5.077, -9.873], [-5.029, 2.902, -9.876], [-5.041, -1.455, -9.873], [-2.52, 2.919, -9.854], [-3.763, 0.715, -9.858], [-1.269, 0.745, -9.858], [-2.519, -1.453, -8.444], [-5.038, -1.457, -8.443], [-1.257, 5.088, -8.447], [-5.035, 2.906, -8.448], [-3.777, 0.727, -8.433], [-2.517, 2.909, -8.435], [-1.26, 0.726, -8.433], [-1.26, -0.729, -7.974], [-3.776, 3.637, -7.971], [-3.778, -0.731, -7.97], [-5.037, 1.455, -7.971], [-1.259, 3.637, -7.974], [-5.035, -2.911, -7.973], [-2.519, 1.451, -7.967], [-1.259, -0.726, -6.415], [-3.778, 3.634, -6.413], [-5.034, 1.453, -6.411], [-5.033, -2.906, -6.414], [-3.771, -0.73, -6.413], [-1.26, 3.636, -6.415], [-2.515, 1.452, -6.413], [-3.777, 2.183, -5.901], [-2.518, 4.363, -5.902], [-3.774, -2.182, -5.901], [-5.032, -0.002, -5.903], [-1.259, 2.181, -5.904], [0.0, 0.001, -5.903], [-2.517, 0.001, -5.904], [-3.779, 2.183, -4.36], [-2.517, 4.36, -4.359], [-2.519, 0.001, -4.362], [-1.258, 2.178, -4.36], [-5.035, -0.002, -4.359], [-3.778, -2.18, -4.358], [-6.296, 2.179, -4.358], [-5.036, -1.453, -3.852], [-1.259, 5.086, -3.848], [-3.778, 0.728, -3.848], [-5.038, 2.908, -3.848], [-1.26, 0.726, -3.85], [-2.516, 2.907, -3.849], [-2.516, -1.453, -3.85], [-5.036, -1.454, -2.313], [-1.259, 5.088, -2.313], [-3.777, 0.727, -2.313], [-5.036, 2.907, -2.313], [-1.259, 0.727, -2.313], [-2.518, 2.907, -2.313], [-2.518, -1.454, -2.313], [-3.777, -0.727, -1.799], [-5.036, 1.454, -1.799], [-2.518, 1.454, -1.799], [-3.777, 3.634, -1.799], [-5.036, -2.907, -1.799], [-1.259, 3.634, -1.799], [-1.259, -0.727, -1.799], [-3.777, -0.727, -0.257], [-5.036, 1.454, -0.257], [-2.518, 1.454, -0.257], [-3.777, 3.634, -0.257], [-5.036, -2.907, -0.257], [-1.259, 3.634, -0.257], [-1.259, -0.727, -0.257], [-2.518, 0.0, 0.257], [-3.777, 2.18, 0.257], [-1.259, 2.18, 0.257], [-2.518, 4.361, 0.257], [-3.777, -2.18, 0.257], [-5.036, 0.0, 0.257], [-1.259, 6.541, 0.257], [-2.518, 0.0, 1.799], [-3.777, 2.18, 1.799], [-1.259, 2.18, 1.799], [-2.518, 4.361, 1.799], [-3.777, -2.18, 1.799], [-5.036, 0.0, 1.799], [-1.259, 6.541, 1.799], [-1.259, 0.727, 2.313], [-2.518, 2.907, 2.313], [-5.036, -1.454, 2.313], [-1.259, 5.088, 2.313], [-2.518, -1.454, 2.313], [-3.777, 0.727, 2.313], [-5.036, 2.907, 2.313], [-1.259, 0.727, 3.852], [-2.519, 2.908, 3.85], [-5.035, -1.453, 3.851], [-1.26, 5.089, 3.85], [-2.521, -1.456, 3.85], [-3.776, 0.725, 3.851], [-5.035, 2.904, 3.851], [-5.035, -2.908, 4.358], [-1.261, -0.728, 4.356], [-5.035, 1.451, 4.362], [-3.777, -0.727, 4.362], [-3.777, 3.632, 4.36], [-2.518, 1.454, 4.358], [-1.259, 3.634, 4.359], [-5.036, -2.905, 5.902], [-5.039, 1.45, 5.906], [-1.262, -0.725, 5.9], [-3.78, -0.726, 5.906], [-1.259, 3.633, 5.903], [-3.78, 3.632, 5.904], [-2.522, 1.452, 5.902], [-0.003, 0.001, 6.41], [-1.262, 2.178, 6.411], [-3.778, -2.179, 6.415], [-2.52, 4.36, 6.405], [-2.52, 0.001, 6.414], [-5.038, -0.001, 6.418], [-3.78, 2.178, 6.411], [-2.52, 4.362, 7.963], [-0.006, -0.0, 7.969], [-3.778, -2.182, 7.97], [-2.516, -0.002, 7.974], [-3.776, 2.176, 7.964], [-1.259, 2.175, 7.971], [-5.037, -0.0, 7.979], [-2.518, -1.456, 8.436], [-5.037, 2.904, 8.428], [-2.518, 2.906, 8.427], [-3.776, 0.725, 8.437], [-1.262, 0.725, 8.451], [-1.263, 5.089, 8.439], [-5.037, -1.456, 8.441], [-2.526, 2.918, 9.85], [-2.519, -1.468, 9.861], [-5.038, 2.888, 9.85], [-3.769, 0.738, 9.856], [-1.266, 0.741, 9.876], [-1.257, 5.087, 9.868], [-5.029, -1.456, 9.864], [-1.49, -0.876, 12.105], [-4.65, 0.21, 12.12], [-2.133, 2.388, 12.138], [-4.019, -3.061, 12.141], [-1.506, 4.206, 13.248], [-3.378, -1.238, 13.241], [-4.016, 2.02, 13.251], [-0.868, 0.925, 13.26], [-2.759, 0.568, 14.743], [-3.388, 3.845, 14.744], [-5.903, 1.661, 14.744], [-5.279, -1.606, 14.75], [-4.018, -3.063, 16.048], [-1.499, -0.884, 16.051], [-4.647, 0.206, 16.052], [-2.128, 2.388, 16.048], [-1.5, 4.207, 17.442], [-4.018, 2.026, 17.44], [-0.871, 0.936, 17.44], [-3.388, -1.245, 17.441], [-5.906, 1.661, 18.795], [-3.389, 3.841, 18.795], [-5.276, -1.61, 18.796], [-2.759, 0.571, 18.795], [-2.131, 2.39, 20.15], [-4.649, 0.21, 20.15], [-1.501, -0.881, 20.151], [-4.019, -3.061, 20.151], [-1.502, 4.206, 21.538], [-4.018, 2.024, 21.541], [-0.874, 0.934, 21.541], [-3.39, -1.244, 21.541]]}, "structure_relaxed_in_r2scan": {"lattice_angstrom": [[-1.259, 6.541, 0.0], [-5.035, -4.361, 0.0], [-1.503, -4.577, 37.857]], "species": ["Zr", "Zr", "Zr", "Zr", "C", "C", "C", "C", "Zr", "Zr", "Zr", "Zr", "F", "F", "F", "F", "F", "F", "F", "C", "C", "C", "C", "C", "C", "C", "C", "C", "C", "C", "C", "C", "C", "C", "C", "C", "C", "C", "C", "C", "C", "C", "C", "C", "C", "C", "C", "C", "C", "C", "C", "C", "C", "C", "C", "C", "C", "C", "C", "C", "C", "C", "C", "C", "C", "C", "C", "C", "C", "C", "C", "C", "C", "C", "C", "C", "C", "C", "C", "C", "C", "C", "C", "C", "C", "C", "C", "C", "C", "C", "C", "C", "C", "C", "C", "C", "C", "C", "C", "C", "C", "C", "C", "C", "C", "C", "C", "C", "C", "C", "C", "C", "C", "C", "C", "C", "C", "C", "C", "C", "C", "C", "C", "C", "C", "C", "C", "C", "C", "C", "C", "C", "C", "C", "C", "C", "C", "C", "C", "C", "C", "C", "C", "C", "C", "F", "F", "F", "F", "F", "F", "F", "Zr", "Zr", "Zr", "Zr", "C", "C", "C", "C", "Zr", "Zr", "Zr", "Zr", "C", "C", "C", "C", "Zr", "Zr", "Zr", "Zr", "C", "C", "C", "C", "Zr", "Zr", "Zr", "Zr", "C", "C", "C", "C"], "cartesian_positions_angstrom": [[-1.266, 5.062, -14.9], [-3.157, -0.397, -14.892], [-3.78, 2.873, -14.893], [-0.644, 1.791, -14.89], [-2.532, 1.411, -13.427], [-3.161, 4.686, -13.391], [-5.684, 2.489, -13.391], [-5.047, -0.767, -13.394], [-4.399, 1.07, -12.259], [-1.269, -0.01, -12.259], [-1.899, 3.244, -12.271], [-3.782, -2.202, -12.212], [-2.486, -1.444, -9.884], [-1.269, 5.058, -11.169], [-5.047, 2.882, -9.885], [-5.061, -1.434, -9.882], [-2.506, 2.903, -9.881], [-3.775, 0.722, -9.883], [-1.273, 0.718, -9.884], [-2.507, -1.454, -8.457], [-5.045, -1.447, -8.455], [-1.259, 5.086, -8.474], [-5.042, 2.893, -8.457], [-3.79, 0.73, -8.458], [-2.506, 2.916, -8.458], [-1.261, 0.712, -8.458], [-1.226, -0.746, -7.992], [-3.777, 3.629, -7.987], [-3.776, -0.727, -7.987], [-5.068, 1.431, -7.986], [-1.26, 3.671, -7.987], [-5.04, -2.91, -7.986], [-2.52, 1.454, -7.995], [-1.267, -0.721, -6.426], [-3.776, 3.633, -6.422], [-5.027, 1.455, -6.421], [-5.039, -2.908, -6.42], [-3.774, -0.727, -6.422], [-1.263, 3.622, -6.424], [-2.517, 1.453, -6.427], [-3.774, 2.179, -5.907], [-2.517, 4.364, -5.916], [-3.778, -2.182, -5.915], [-5.038, -0.005, -5.917], [-1.261, 2.179, -5.906], [0.001, -0.003, -5.916], [-2.516, 0.001, -5.909], [-3.773, 2.182, -4.365], [-2.52, 4.361, -4.37], [-2.522, 0.003, -4.367], [-1.259, 2.174, -4.365], [-5.035, -0.003, -4.371], [-3.778, -2.182, -4.369], [-6.292, 2.181, -4.371], [-5.036, -1.456, -3.856], [-1.258, 5.087, -3.859], [-3.778, 0.727, -3.854], [-5.034, 2.907, -3.855], [-1.257, 0.723, -3.853], [-2.516, 2.908, -3.853], [-2.52, -1.453, -3.856], [-5.036, -1.454, -2.313], [-1.259, 5.088, -2.313], [-3.777, 0.727, -2.313], [-5.036, 2.907, -2.313], [-1.259, 0.727, -2.313], [-2.518, 2.907, -2.313], [-2.518, -1.454, -2.313], [-3.777, -0.727, -1.799], [-5.036, 1.454, -1.799], [-2.518, 1.454, -1.799], [-3.777, 3.634, -1.799], [-5.036, -2.907, -1.799], [-1.259, 3.634, -1.799], [-1.259, -0.727, -1.799], [-3.777, -0.727, -0.257], [-5.036, 1.454, -0.257], [-2.518, 1.454, -0.257], [-3.777, 3.634, -0.257], [-5.036, -2.907, -0.257], [-1.259, 3.634, -0.257], [-1.259, -0.727, -0.257], [-2.518, 0.0, 0.257], [-3.777, 2.18, 0.257], [-1.259, 2.18, 0.257], [-2.518, 4.361, 0.257], [-3.777, -2.18, 0.257], [-5.036, 0.0, 0.257], [-1.259, 6.541, 0.257], [-2.518, 0.0, 1.799], [-3.777, 2.18, 1.799], [-1.259, 2.18, 1.799], [-2.518, 4.361, 1.799], [-3.777, -2.18, 1.799], [-5.036, 0.0, 1.799], [-1.259, 6.541, 1.799], [-1.259, 0.727, 2.313], [-2.518, 2.907, 2.313], [-5.036, -1.454, 2.313], [-1.259, 5.088, 2.313], [-2.518, -1.454, 2.313], [-3.777, 0.727, 2.313], [-5.036, 2.907, 2.313], [-1.258, 0.731, 3.857], [-2.518, 2.906, 3.855], [-5.033, -1.451, 3.86], [-1.258, 5.092, 3.864], [-2.511, -1.452, 3.856], [-3.775, 0.731, 3.86], [-5.031, 2.91, 3.855], [-5.032, -2.906, 4.372], [-1.258, -0.72, 4.379], [-5.034, 1.462, 4.375], [-3.768, -0.723, 4.37], [-3.773, 3.635, 4.365], [-2.517, 1.455, 4.375], [-1.26, 3.637, 4.373], [-5.029, -2.896, 5.915], [-5.028, 1.463, 5.925], [-1.251, -0.715, 5.925], [-3.768, -0.718, 5.916], [-1.253, 3.644, 5.924], [-3.766, 3.645, 5.903], [-2.51, 1.462, 5.918], [0.008, 0.019, 6.429], [-1.258, 2.186, 6.43], [-3.758, -2.173, 6.418], [-2.519, 4.37, 6.425], [-2.512, 0.013, 6.432], [-5.023, 0.012, 6.428], [-3.764, 2.195, 6.43], [-2.482, 4.39, 8.006], [0.012, -0.018, 8.006], [-3.79, -2.149, 7.989], [-2.51, 0.011, 8.006], [-3.763, 2.196, 8.012], [-1.216, 2.206, 8.004], [-5.051, -0.001, 8.022], [-2.505, -1.443, 8.468], [-5.028, 2.933, 8.45], [-2.484, 2.926, 8.458], [-3.791, 0.73, 8.472], [-1.24, 0.743, 8.463], [-1.245, 5.098, 8.47], [-5.021, -1.436, 8.45], [-2.475, 2.954, 9.911], [-2.501, -1.419, 9.921], [-4.982, 2.988, 9.875], [-3.782, 0.733, 9.922], [-1.262, 0.737, 9.893], [-0.969, 5.732, 11.194], [-5.273, -1.722, 11.163], [-1.549, -1.063, 12.227], [-4.648, 0.05, 12.266], [-2.156, 2.229, 12.203], [-4.038, -3.232, 12.248], [-1.517, 4.052, 13.424], [-3.438, -1.417, 13.423], [-4.052, 1.878, 13.406], [-0.885, 0.788, 13.404], [-2.791, 0.415, 14.905], [-3.422, 3.684, 14.901], [-5.939, 1.5, 14.901], [-5.31, -1.77, 14.897], [-4.036, -3.202, 16.204], [-1.53, -1.013, 16.194], [-4.663, 0.073, 16.206], [-2.161, 2.255, 16.194], [-1.523, 4.069, 17.594], [-4.047, 1.891, 17.581], [-0.893, 0.799, 17.59], [-3.417, -1.381, 17.58], [-5.932, 1.539, 18.932], [-3.404, 3.719, 18.934], [-5.302, -1.73, 18.932], [-2.778, 0.445, 18.936], [-2.15, 2.276, 20.283], [-4.663, 0.098, 20.288], [-1.521, -0.992, 20.282], [-4.035, -3.174, 20.294], [-1.519, 4.088, 21.681], [-4.039, 1.913, 21.661], [-0.887, 0.823, 21.666], [-3.41, -1.36, 21.66]]}}, {"contact_face": "(111)", "contact_strains_percent": [-0.0, -0.0], "area_angstrom2": 38.4, "formula": "C146F14Zr24", "electron_barrier_eV": 1.42, "hole_barrier_eV": 3.87, "interface_energy_J_per_m2": -4.1, "k_mesh": [6, 6, 1], "largest_force_eV_per_angstrom": 0.235, "relaxation_settled": true, "thickest_mixed_layer_angstrom": 0.0, "contact_atoms": 44, "contact_atoms_over_3.6_angstrom_from_the_semiconductors": 44, "structure_from_the_learned_potential": {"lattice_angstrom": [[-1.259, 6.541, 0.0], [-5.035, -4.361, 0.0], [-0.647, -1.119, 37.594]], "species": ["Zr", "Zr", "Zr", "Zr", "C", "C", "C", "C", "Zr", "Zr", "Zr", "Zr", "F", "F", "F", "F", "F", "F", "F", "C", "C", "C", "C", "C", "C", "C", "C", "C", "C", "C", "C", "C", "C", "C", "C", "C", "C", "C", "C", "C", "C", "C", "C", "C", "C", "C", "C", "C", "C", "C", "C", "C", "C", "C", "C", "C", "C", "C", "C", "C", "C", "C", "C", "C", "C", "C", "C", "C", "C", "C", "C", "C", "C", "C", "C", "C", "C", "C", "C", "C", "C", "C", "C", "C", "C", "C", "C", "C", "C", "C", "C", "C", "C", "C", "C", "C", "C", "C", "C", "C", "C", "C", "C", "C", "C", "C", "C", "C", "C", "C", "C", "C", "C", "C", "C", "C", "C", "C", "C", "C", "C", "C", "C", "C", "C", "C", "C", "C", "C", "C", "C", "C", "C", "C", "C", "C", "C", "C", "C", "C", "C", "C", "C", "C", "C", "F", "F", "F", "F", "F", "F", "F", "Zr", "Zr", "Zr", "Zr", "C", "C", "C", "C", "Zr", "Zr", "Zr", "Zr", "C", "C", "C", "C", "Zr", "Zr", "Zr", "Zr", "C", "C", "C", "C", "Zr", "Zr", "Zr", "Zr", "C", "C", "C", "C"], "cartesian_positions_angstrom": [[-5.021, 2.919, -14.752], [-2.502, 5.099, -14.746], [-1.873, 1.829, -14.745], [-4.392, -0.352, -14.746], [-5.032, -2.171, -13.25], [-2.503, 0.005, -13.254], [-3.124, 3.283, -13.25], [-5.649, 1.086, -13.251], [-0.616, 0.37, -12.137], [-3.134, -1.808, -12.138], [-3.761, 1.462, -12.139], [-1.244, 3.643, -12.107], [-5.021, -1.451, -9.876], [-2.513, 2.903, -9.874], [-1.252, 5.098, -9.874], [-5.025, 2.91, -9.885], [-3.772, 0.721, -9.859], [-1.27, 0.737, -9.864], [-2.502, -1.442, -9.864], [-2.516, 2.907, -8.446], [-5.032, -1.448, -8.448], [-1.255, 5.09, -8.444], [-5.033, 2.908, -8.455], [-1.256, 0.734, -8.44], [-3.774, 0.733, -8.436], [-2.517, -1.451, -8.441], [-5.03, -2.904, -7.977], [-1.258, 3.635, -7.983], [-5.033, 1.457, -7.978], [-2.516, 1.456, -7.973], [-3.774, -0.722, -7.972], [-3.777, 3.634, -7.983], [-1.255, -0.724, -7.976], [-5.031, 1.454, -6.419], [-2.515, 1.456, -6.419], [-3.776, -0.726, -6.415], [-5.03, -2.906, -6.416], [-1.253, 3.634, -6.42], [-1.256, -0.722, -6.417], [-3.772, 3.639, -6.424], [-3.772, -2.18, -5.907], [-5.033, 0.001, -5.908], [-3.773, 2.187, -5.908], [-1.257, 2.181, -5.909], [-2.518, 0.003, -5.905], [-2.513, 4.364, -5.91], [-6.291, 2.182, -5.908], [-3.772, -2.179, -4.364], [-5.034, 0.004, -4.363], [-2.517, 0.004, -4.362], [-1.256, 2.184, -4.364], [-2.515, 4.363, -4.366], [-6.294, 2.182, -4.363], [-3.774, 2.182, -4.363], [-5.03, -1.452, -3.856], [-1.258, 5.089, -3.853], [-3.775, 0.73, -3.852], [-5.032, 2.908, -3.854], [-1.258, 0.73, -3.852], [-2.517, 2.911, -3.854], [-2.514, -1.451, -3.852], [-5.036, -1.454, -2.313], [-1.259, 5.088, -2.313], [-3.777, 0.727, -2.313], [-5.036, 2.907, -2.313], [-1.259, 0.727, -2.313], [-2.518, 2.907, -2.313], [-2.518, -1.454, -2.313], [-3.777, -0.727, -1.799], [-5.036, 1.454, -1.799], [-2.518, 1.454, -1.799], [-3.777, 3.634, -1.799], [-5.036, -2.907, -1.799], [-1.259, 3.634, -1.799], [-1.259, -0.727, -1.799], [-3.777, -0.727, -0.257], [-5.036, 1.454, -0.257], [-2.518, 1.454, -0.257], [-3.777, 3.634, -0.257], [-5.036, -2.907, -0.257], [-1.259, 3.634, -0.257], [-1.259, -0.727, -0.257], [-2.518, 0.0, 0.257], [-3.777, 2.18, 0.257], [-1.259, 2.18, 0.257], [-2.518, 4.361, 0.257], [-3.777, -2.18, 0.257], [-5.036, 0.0, 0.257], [-1.259, 6.541, 0.257], [-2.518, 0.0, 1.799], [-3.777, 2.18, 1.799], [-1.259, 2.18, 1.799], [-2.518, 4.361, 1.799], [-3.777, -2.18, 1.799], [-5.036, 0.0, 1.799], [-1.259, 6.541, 1.799], [-1.259, 0.727, 2.313], [-2.518, 2.907, 2.313], [-5.036, -1.454, 2.313], [-1.259, 5.088, 2.313], [-2.518, -1.454, 2.313], [-3.777, 0.727, 2.313], [-5.036, 2.907, 2.313], [-1.263, 0.726, 3.851], [-2.525, 2.905, 3.856], [-5.04, -1.455, 3.855], [-1.258, 5.088, 3.847], [-2.525, -1.459, 3.854], [-3.778, 0.722, 3.853], [-5.038, 2.907, 3.855], [-1.262, -0.73, 4.355], [-2.52, 1.451, 4.367], [-5.04, -2.909, 4.359], [-5.034, 1.454, 4.36], [-1.263, 3.636, 4.36], [-3.781, 3.632, 4.366], [-3.779, -0.729, 4.362], [-1.268, -0.727, 5.901], [-5.037, 1.45, 5.906], [-3.784, 3.63, 5.908], [-1.267, 3.632, 5.907], [-5.044, -2.905, 5.907], [-2.524, 1.455, 5.908], [-3.782, -0.727, 5.906], [-0.004, -0.004, 6.413], [-2.527, 4.36, 6.413], [-5.042, -0.005, 6.418], [-3.779, 2.178, 6.419], [-1.27, 2.18, 6.419], [-2.524, 0.004, 6.413], [-3.782, -2.182, 6.418], [-0.01, 0.002, 7.972], [-2.527, 4.355, 7.968], [-2.526, 0.001, 7.971], [-5.041, -0.003, 7.976], [-1.268, 2.182, 7.976], [-3.787, 2.178, 7.982], [-3.787, -2.18, 7.977], [-1.267, 0.729, 8.431], [-1.267, 5.085, 8.432], [-2.526, -1.452, 8.428], [-5.044, 2.907, 8.445], [-3.782, 0.724, 8.446], [-2.526, 2.906, 8.445], [-5.045, -1.456, 8.447], [-1.27, 5.099, 9.856], [-2.512, -1.453, 9.85], [-1.268, 0.717, 9.852], [-5.058, 2.912, 9.871], [-2.522, 2.916, 9.872], [-3.781, 0.706, 9.872], [-5.046, -1.457, 9.876], [-3.785, 2.167, 12.107], [-1.269, 4.346, 12.136], [-0.637, 1.075, 12.136], [-3.154, -1.102, 12.137], [-4.416, 0.358, 13.25], [-3.774, -2.926, 13.25], [-1.903, 2.519, 13.251], [-1.265, -0.744, 13.253], [-5.67, 1.804, 14.744], [-3.152, 3.983, 14.744], [-2.524, 0.714, 14.744], [-5.041, -1.468, 14.752], [-3.154, -1.107, 16.051], [-0.634, 1.075, 16.051], [-3.782, 2.164, 16.053], [-1.263, 4.343, 16.051], [-1.892, 2.529, 17.442], [-4.41, 0.349, 17.441], [-1.263, -0.742, 17.44], [-3.78, -2.922, 17.441], [-3.151, 3.979, 18.797], [-5.669, 1.798, 18.797], [-2.522, 0.708, 18.797], [-5.039, -1.472, 18.798], [-0.633, 1.074, 20.151], [-3.15, -1.106, 20.152], [-1.262, 4.344, 20.151], [-3.78, 2.164, 20.151], [-1.892, 2.523, 21.541], [-4.411, 0.344, 21.544], [-1.261, -0.747, 21.544], [-3.781, -2.929, 21.544]]}, "structure_relaxed_in_r2scan": {"lattice_angstrom": [[-1.259, 6.541, 0.0], [-5.035, -4.361, 0.0], [-0.652, -1.151, 37.945]], "species": ["Zr", "Zr", "Zr", "Zr", "C", "C", "C", "C", "Zr", "Zr", "Zr", "Zr", "F", "F", "F", "F", "F", "F", "F", "C", "C", "C", "C", "C", "C", "C", "C", "C", "C", "C", "C", "C", "C", "C", "C", "C", "C", "C", "C", "C", "C", "C", "C", "C", "C", "C", "C", "C", "C", "C", "C", "C", "C", "C", "C", "C", "C", "C", "C", "C", "C", "C", "C", "C", "C", "C", "C", "C", "C", "C", "C", "C", "C", "C", "C", "C", "C", "C", "C", "C", "C", "C", "C", "C", "C", "C", "C", "C", "C", "C", "C", "C", "C", "C", "C", "C", "C", "C", "C", "C", "C", "C", "C", "C", "C", "C", "C", "C", "C", "C", "C", "C", "C", "C", "C", "C", "C", "C", "C", "C", "C", "C", "C", "C", "C", "C", "C", "C", "C", "C", "C", "C", "C", "C", "C", "C", "C", "C", "C", "C", "C", "C", "C", "C", "C", "F", "F", "F", "F", "F", "F", "F", "Zr", "Zr", "Zr", "Zr", "C", "C", "C", "C", "Zr", "Zr", "Zr", "Zr", "C", "C", "C", "C", "Zr", "Zr", "Zr", "Zr", "C", "C", "C", "C", "Zr", "Zr", "Zr", "Zr", "C", "C", "C", "C"], "cartesian_positions_angstrom": [[-5.032, 2.906, -14.965], [-2.519, 5.092, -14.958], [-1.885, 1.819, -14.959], [-4.394, -0.365, -14.96], [-5.026, -2.168, -13.457], [-2.511, 0.015, -13.498], [-3.142, 3.283, -13.459], [-5.651, 1.118, -13.451], [-0.642, 0.363, -12.324], [-3.139, -1.815, -12.33], [-3.766, 1.434, -12.322], [-1.261, 3.629, -12.286], [-5.027, -1.463, -9.878], [-2.538, 2.911, -9.877], [-1.246, 5.1, -9.879], [-5.033, 2.912, -11.204], [-3.782, 0.739, -9.878], [-1.245, 0.721, -9.875], [-2.528, -1.464, -9.876], [-2.532, 2.914, -8.461], [-5.036, -1.465, -8.463], [-1.246, 5.094, -8.463], [-5.039, 2.907, -8.472], [-1.244, 0.728, -8.459], [-3.784, 0.74, -8.462], [-2.526, -1.468, -8.461], [-5.004, -2.925, -7.985], [-1.26, 3.634, -7.988], [-5.033, 1.492, -7.986], [-2.515, 1.456, -7.986], [-3.78, -0.725, -7.988], [-3.813, 3.614, -7.985], [-1.259, -0.732, -7.992], [-5.037, 1.443, -6.422], [-2.516, 1.454, -6.423], [-3.779, -0.725, -6.425], [-5.044, -2.904, -6.422], [-1.261, 3.634, -6.422], [-1.259, -0.727, -6.429], [-3.768, 3.639, -6.422], [-3.777, -2.181, -5.916], [-5.037, -0.003, -5.907], [-3.777, 2.18, -5.916], [-1.259, 2.181, -5.908], [-2.517, -0.001, -5.916], [-2.517, 4.364, -5.908], [-6.295, 2.179, -5.914], [-3.776, -2.181, -4.371], [-5.038, -0.002, -4.366], [-2.519, 0.001, -4.369], [-1.261, 2.183, -4.367], [-2.516, 4.362, -4.367], [-6.294, 2.18, -4.369], [-3.775, 2.179, -4.371], [-5.034, -1.454, -3.853], [-1.26, 5.088, -3.852], [-3.778, 0.726, -3.855], [-5.034, 2.906, -3.856], [-1.259, 0.727, -3.856], [-2.517, 2.907, -3.853], [-2.517, -1.453, -3.856], [-5.036, -1.454, -2.313], [-1.259, 5.088, -2.313], [-3.777, 0.727, -2.313], [-5.036, 2.907, -2.313], [-1.259, 0.727, -2.313], [-2.518, 2.907, -2.313], [-2.518, -1.454, -2.313], [-3.777, -0.727, -1.799], [-5.036, 1.454, -1.799], [-2.518, 1.454, -1.799], [-3.777, 3.634, -1.799], [-5.036, -2.907, -1.799], [-1.259, 3.634, -1.799], [-1.259, -0.727, -1.799], [-3.777, -0.727, -0.257], [-5.036, 1.454, -0.257], [-2.518, 1.454, -0.257], [-3.777, 3.634, -0.257], [-5.036, -2.907, -0.257], [-1.259, 3.634, -0.257], [-1.259, -0.727, -0.257], [-2.518, 0.0, 0.257], [-3.777, 2.18, 0.257], [-1.259, 2.18, 0.257], [-2.518, 4.361, 0.257], [-3.777, -2.18, 0.257], [-5.036, 0.0, 0.257], [-1.259, 6.541, 0.257], [-2.518, 0.0, 1.799], [-3.777, 2.18, 1.799], [-1.259, 2.18, 1.799], [-2.518, 4.361, 1.799], [-3.777, -2.18, 1.799], [-5.036, 0.0, 1.799], [-1.259, 6.541, 1.799], [-1.259, 0.727, 2.313], [-2.518, 2.907, 2.313], [-5.036, -1.454, 2.313], [-1.259, 5.088, 2.313], [-2.518, -1.454, 2.313], [-3.777, 0.727, 2.313], [-5.036, 2.907, 2.313], [-1.258, 0.727, 3.855], [-2.517, 2.908, 3.853], [-5.035, -1.453, 3.858], [-1.258, 5.088, 3.856], [-2.518, -1.452, 3.855], [-3.777, 0.728, 3.852], [-5.035, 2.909, 3.853], [-1.258, -0.727, 4.37], [-2.52, 1.453, 4.366], [-5.035, -2.908, 4.372], [-5.035, 1.458, 4.367], [-1.259, 3.635, 4.372], [-3.773, 3.633, 4.366], [-3.775, -0.725, 4.371], [-1.258, -0.727, 5.918], [-5.036, 1.456, 5.908], [-3.775, 3.635, 5.907], [-1.258, 3.635, 5.916], [-5.033, -2.906, 5.916], [-2.518, 1.455, 5.907], [-3.776, -0.726, 5.915], [0.002, 0.001, 6.429], [-2.518, 4.359, 6.43], [-5.034, 0.01, 6.422], [-3.776, 2.182, 6.421], [-1.266, 2.176, 6.421], [-2.516, 0.003, 6.426], [-3.766, -2.183, 6.423], [0.005, 0.0, 7.993], [-2.518, 4.36, 7.993], [-2.518, 0.004, 7.99], [-5.034, -0.038, 7.986], [-1.225, 2.199, 7.984], [-3.774, 2.18, 7.986], [-3.808, -2.161, 7.986], [-1.251, 0.741, 8.46], [-1.247, 5.076, 8.461], [-2.532, -1.454, 8.459], [-5.03, 2.92, 8.462], [-3.787, 0.722, 8.464], [-2.504, 2.9, 8.461], [-5.034, -1.454, 8.468], [-1.256, 5.076, 9.877], [-2.528, -1.45, 9.876], [-1.248, 0.729, 9.876], [-5.038, 2.924, 9.879], [-2.503, 2.907, 9.879], [-3.786, 0.713, 9.882], [-5.034, -1.454, 11.172], [-3.766, 2.188, 12.255], [-1.26, 4.381, 12.3], [-0.63, 1.091, 12.308], [-3.128, -1.088, 12.301], [-4.412, 0.337, 13.426], [-3.778, -2.918, 13.43], [-1.885, 2.532, 13.432], [-1.258, -0.74, 13.472], [-5.668, 1.82, 14.932], [-3.143, 3.996, 14.932], [-2.509, 0.725, 14.93], [-5.03, -1.451, 14.939], [-3.15, -1.112, 16.23], [-0.634, 1.067, 16.232], [-3.783, 2.153, 16.217], [-1.265, 4.339, 16.229], [-1.89, 2.524, 17.613], [-4.409, 0.342, 17.611], [-1.263, -0.747, 17.606], [-3.781, -2.925, 17.61], [-3.154, 3.966, 18.959], [-5.671, 1.788, 18.96], [-2.526, 0.698, 18.959], [-5.044, -1.485, 18.957], [-0.64, 1.048, 20.308], [-3.157, -1.13, 20.311], [-1.27, 4.322, 20.307], [-3.789, 2.141, 20.304], [-1.897, 2.511, 21.7], [-4.415, 0.325, 21.689], [-1.27, -0.765, 21.688], [-3.786, -2.944, 21.686]]}}], "run_times": ["structure search with the learned potential PET-MAD, 2 runs (184 atoms): 1,397 to 1,471 s each on 16 vCPUs (AMD EPYC).", "r²SCAN relaxation in our DFT code, 2 runs (184 atoms): 296 to 401 s each on 16 vCPUs (AMD EPYC).", "r²SCAN single point in our DFT code, 2 runs (184 atoms): 505 to 655 s each on 16 vCPUs (AMD EPYC)."]}